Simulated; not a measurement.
{"formula": "Co2MnGe", "space_group": "Fm-3m", "property": "plasma frequency and Fermi velocity", "method": {"name": "r²SCAN", "program": "The DFT code and BoltzTraP2 26.3.1", "known_error": "In our tests on 28 metals, its plasma frequencies missed the measured ones by 13% in the median and were mostly too high, most of all in the magnets Fe and FeSn, at 1.7 and 2.6 times the measured."}, "notes": ["BoltzTraP2 interpolated the bands from 145 irreducible k-points. The sums over the Fermi surface are at 300 K, without spin–orbit coupling. The plasma frequency is Drude's, unscreened. All electrons are taken to have one mean free path λ, which isn't calculated. Correlations that make electrons heavier are left out.", "These are the figures of the magnetic order that is given, and can change much with that order.", "The remaining notes are on the crystal's structure and ground state.", "r²SCAN can give a metal moments that are too large, or that the real one lacks, and can choose the wrong order."], "values": {"plasma_frequency_eV": 4.83, "rms_fermi_velocity_1e5_m_per_s": 5.72, "resistivity_times_mean_free_path_1e-16_ohm_m2": 12.5, "spin_polarisation_of_current_percent": 97}, "structure": {"cell": {"a": 5.685}, "sites": [["Co", "8c", 0.25, 0.25, 0.25], ["Mn", "4a", 0, 0, 0], ["Ge", "4b", 0.5, 0.5, 0.5]], "relaxed_in": "r²SCAN", "starting_structure": "a calculated one from the Materials Project"}, "ground_state": {"method": "r²SCAN", "program": "dft", "energy_above_hull_meV_per_atom": 0, "magnetic_order": "ferromagnetic"}, "notes_on_the_results": {"notes": ["The mean plasma frequency is 4.79 eV for the majority spin and 0.62 eV for the minority spin, which add in squares. In these sums the two spins have 0.28 and 0.03 states per eV and atom, with root-mean-square velocities of 5.99 and 2.30 × 10⁵ m/s. With one relaxation time, the current's spin polarisation is 97%, in favour of the majority spin."]}, "run_times": {"this_property": ["r²SCAN single point with band energies, 3 runs (4 atoms, 17×17×17 k-mesh, spin-polarised): from 36 s (bands at 72 k-points) to 39 s (bands at 145 k-points) on 4 vCPUs (Intel Xeon), summing to 1.9 min.", "BoltzTraP2, band interpolation and Boltzmann transport, 2 runs (4 atoms, 6 bands): 19 s (72 irreducible k-points) and 21 s (145 irreducible k-points) on 4 vCPUs (AMD EPYC).", "Together these used 10 vCPU-minutes."]}}